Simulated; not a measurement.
{"formula": "Hf4IrGa3", "space_group": "Pmm2", "property": "orbital make-up of the electronic states", "method": {"name": "r²SCAN, with Löwdin's projections of the states", "program": "our DFT code", "known_error": "In our tests on 61 crystals, our DFT code and VASP agreed within 0.05 eV on a centre and 1 point on a share nine times in ten, but another choice of orbitals often changes a share by 10 to 60% of itself, and typically moves a centre by 0.1 eV, or by 0.3 for an early metal's d and 0.7 for a metal's p."}, "notes": ["Our DFT code projects the states on free atoms' orbitals, made orthogonal by Löwdin's method, and our own script averages over energy, so counts and shares are approximate.", "A shell's centre is the mean energy of the middle 80% of its filled states, over all its element's atoms, and its marks are the means around their 10% and 90% points. Its count includes its share of the bonds, so a formally empty shell has one too.", "Energies are from the Fermi level, and states are counted down to −12 eV, or −17 for Hf 5d, Ga 4s and Ga 4p. A shell may have gaps between its marks, so its centre is a mean and needn't be a level. Weight in a distant band can pull a mark far out, and the centre too.", "Densities of states are of both spins, and are converged to about 5%, except beside narrow peaks and in dips. Those at the Fermi level are averaged over about 0.1 eV, so beside a steep edge they take in its tail.", "The rest of the states lies in shells that aren't named, such as most elements' outer s, or in no orbital, as between the atoms. Most metals' empty p shells aren't projected on, so their neighbours' counts and shares take in part of that weight.", "These states are calculated without spin–orbit coupling, which would split Hf 5d and Ir 5d."], "structure": {"cell": {"a": 3.78, "b": 3.856, "c": 10.149}, "sites": [["Hf", "1a", 0, 0, 0], ["Hf", "1b", 0, 0.5, 0.2941], ["Hf", "1c", 0.5, 0, 0.5042], ["Hf", "1d", 0.5, 0.5, 0.7865], ["Ir", "1a", 0, 0, 0.7382], ["Ga", "1b", 0, 0.5, 0.5637], ["Ga", "1c", 0.5, 0, 0.2283], ["Ga", "1d", 0.5, 0.5, 0.0696]], "relaxed_in": "r²SCAN", "starting_structure": "a calculated one from the Alexandria database"}, "values": {"filled_shells": {"Hf 5d": {"electrons_per_atom": 3.0, "centre_eV": -2.18, "lower_mark_eV": -5.8, "upper_mark_eV": -0.4}, "Ir 5d": {"electrons_per_atom": 7.9, "centre_eV": -3.34, "lower_mark_eV": -4.6, "upper_mark_eV": -1.7}, "Ga 4s": {"electrons_per_atom": 1.0, "centre_eV": -7.05, "lower_mark_eV": -9.4, "upper_mark_eV": -3.2}, "Ga 4p": {"electrons_per_atom": 2.5, "centre_eV": -2.85, "lower_mark_eV": -6.7, "upper_mark_eV": -0.7}}, "states_at_the_fermi_level_per_eV_per_atom": 0.47, "mean_states_per_eV_per_atom_in_ranges_from_the_fermi_level": {"−1.5 to 0 eV": 0.71, "−0.3 to 0 eV": 0.5, "0 to 0.3 eV": 0.48, "0 to 1.5 eV": 0.54}, "shares_at_the_fermi_level_percent": {"Hf 5d": 70, "Ga 4p": 15, "Ir 5d": 8, "Ga 4s": 1, "the rest": 7}, "states_at_the_fermi_level_per_eV_per_atom_of_its_element": {"Hf 5d": 0.66, "Ir 5d": 0.29, "Ga 4s": 0.008, "Ga 4p": 0.19}}, "ground_state": {"method": "r²SCAN", "program": "our DFT code", "energy_above_hull_meV_per_atom": 32, "magnetic_order": "none"}, "notes_on_the_results": {"notes": ["Within 1.5 eV of the Fermi level the density of states, per eV and atom and averaged over about 0.1 eV, is highest (0.98) at +1.10 eV. It stays above half of that from +0.88 to +1.43 eV. Within 1.5 eV of the Fermi level it is lowest (0.37) at +0.60 eV."]}, "run_times": {"this_property": ["Our DFT code, r²SCAN single point with density of states (8 atoms, 324 k-points, 2,023-point k-mesh for the density of states): 56 s on 16 vCPUs (AMD EPYC)."]}}